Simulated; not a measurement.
{"material": "amorphous Ga₂₁Te₇₉", "family": "infrared chalcogenide glasses", "design": {"base": "Te", "second": "Ga", "second_percent": 21, "third": null, "third_percent": 0, "fourth": null, "fourth_percent": 0}, "nominal_atomic_percent": {"Ga": 21.0, "Te": 79.0}, "method": "One cell of this glass. A learned potential (a NEP) made a melt of about 100 atoms at 1400 K. The DFT code then cooled it on r²SCAN+rVV10's own forces, from 1200 to 300 K at 14 K/ps under 0.3 GPa, at Γ, with large-core PAW datasets, a cutoff of 300 eV, a smearing of 0.15 eV, steps of 12 fs and a loose convergence of the electrons. It then relaxed the atoms and the volume at 0 K, with its usual datasets. One cell's values scatter about the glass's. The load was chosen to bring six trial glasses near their measured densities when a learned potential cooled them. So fast a quench leaves more disorder than a real glass has, and the composition may really crystallise or unmix. The DFT code calculated the cells in r²SCAN+rVV10 at Γ, without spin. A cell counts as relaxed if no force is over 0.15 eV/Å. A learned potential proposes how the ions follow a strain or a field, and directions in which it slides are pinned. That can leave one cell's modulus a fifth too high. The moduli are Voigt's averages, an upper bound. Neighbours are counted within 0.4 Å of the sum of their covalent radii but not across four-membered rings, and their means are over the atoms. The mean bond length averages each kind of bond's median. The formation energy is from the elements' crystals, in the same build and at the same cutoff but on their own k-meshes, with no correction. The electrons' responses are plain r²SCAN's. ε∞ and the Born charges are by perturbation theory, on a shifted 2×2×2 mesh. The spectrum is the DFT code's, of independent electrons on a 2×2×2 mesh, with the empty bands raised by HSE06's shift. Tauc's line is fitted where α is 100,000 to 400,000 per cm. The index is at 1550 nm, from that spectrum alone. The index leaves out the defects' absorption, below the Tauc gap or under 0.25 eV in r²SCAN. From that cut up to the foot of the range of Tauc's fit, or to 0.2 eV above the cut if that is higher, ε₂ is capped by a curve of Tauc's form, (1 − cut/E)², which is scaled to meet the spectrum there, so that ε₂ falls to zero with no step. That shape is a choice. The cut, and the share of ε₂ that the cap keeps, are the whole glass's. A nearly gapless cell's index can be a fifth from the others'. The gap between a cell's HSE06 levels is left out where its gap at Γ in r²SCAN+rVV10 is under 0.25 eV, as such a cell may have a lower state with spin.", "check_against_measurements": "None of these values has been checked against measurements.", "atoms_in_the_cell": {"Ga": 20, "Te": 77}, "density_g_per_cm3": 5.455, "youngs_modulus_gpa": null, "mean_coordination": 2.763, "mean_bond_length_angstrom": 2.715, "formation_energy_ev_per_atom": -0.089, "refractive_index": 3.864, "tauc_gap_ev": 0.876, "bulk_modulus_gpa": null, "shear_modulus_gpa": null, "hse06_gap_between_levels_at_gamma_ev": null, "failures": ["It gave no response to a field. Its gap in r²SCAN is under 0.25 eV, at Γ or on a 2×2×2 mesh, which is too narrow for a response to a field."], "structure_relaxed_by_dft": {"cubic_cell_side_angstrom": 15.06, "positions_angstrom": {"Ga": [[11.324, 8.282, 3.202], [7.856, 10.197, 14.64], [11.697, 4.599, 12.118], [0.782, 14.511, 14.371], [3.939, 5.545, 9.239], [13.929, 2.441, 5.824], [9.206, 3.111, 9.256], [14.474, 2.493, 1.808], [5.752, 6.985, 7.117], [12.873, 13.322, 10.127], [6.198, 13.184, 7.039], [11.344, 14.955, 6.808], [3.173, 2.05, 1.786], [4.027, 7.552, 12.831], [11.248, 11.765, 1.689], [9.481, 2.364, 13.595], [0.94, 11.025, 10.986], [0.215, 6.751, 11.137], [10.142, 12.628, 12.475], [13.79, 9.419, 8.118]], "Te": [[6.92, 2.242, 13.879], [2.711, 4.416, 0.601], [5.074, 2.007, 3.525], [5.828, 10.142, 3.868], [9.241, 12.426, 15.029], [6.99, 10.884, 8.085], [0.18, 8.808, 2.175], [2.905, 2.906, 13.276], [13.601, 8.593, 4.451], [9.808, 10.417, 3.478], [12.613, 3.952, 7.5], [8.594, 8.023, 0.905], [7.964, 9.617, 12.072], [10.821, 6.696, 10.803], [10.422, 4.72, 14.452], [6.11, 14.076, 12.85], [3.631, 0.781, 7.037], [11.439, 8.875, 7.131], [3.165, 6.855, 7.131], [10.385, 2.372, 6.934], [2.652, 5.696, 11.554], [11.619, 8.04, 0.581], [0.899, 3.498, 8.863], [3.915, 13.241, 5.518], [10.715, 13.26, 8.675], [2.383, 8.565, 14.539], [2.347, 10.356, 8.895], [7.611, 0.152, 6.15], [10.424, 6.01, 4.046], [3.288, 0.475, 14.71], [8.941, 6.813, 12.941], [9.856, 14.234, 4.748], [5.762, 6.028, 14.089], [0.34, 8.996, 12.731], [0.461, 10.977, 6.935], [1.425, 13.538, 11.854], [14.901, 12.683, 3.144], [10.485, 0.84, 0.445], [13.946, 14.925, 6.458], [9.119, 5.627, 8.449], [4.781, 9.159, 10.944], [13.159, 5.442, 3.96], [14.01, 1.302, 14.609], [4.407, 4.632, 4.194], [3.232, 9.915, 4.666], [0.01, 14.552, 9.271], [6.773, 13.454, 1.701], [6.234, 6.967, 9.803], [7.051, 4.727, 6.585], [4.502, 13.999, 8.913], [12.466, 13.879, 2.66], [4.215, 13.843, 2.796], [7.27, 8.966, 6.09], [13.461, 10.732, 10.41], [6.704, 3.75, 11.521], [14.586, 6.978, 8.668], [8.04, 1.051, 1.758], [14.734, 2.117, 10.848], [6.925, 1.893, 9.468], [10.773, 2.265, 11.224], [3.615, 2.85, 9.244], [5.685, 7.412, 1.443], [5.407, 10.664, 0.431], [6.833, 5.872, 3.717], [10.687, 10.124, 12.008], [12.459, 2.63, 3.559], [1.181, 1.159, 3.294], [1.346, 3.129, 5.246], [8.084, 13.461, 11.01], [2.311, 7.557, 3.456], [0.053, 5.02, 1.529], [4.36, 11.947, 13.209], [14.266, 4.672, 12.522], [12.983, 10.427, 0.268], [0.806, 12.242, 0.609], [12.366, 13.941, 12.579], [10.74, 11.405, 6.084]]}}, "notes_on_the_results": {"why_null": "Values of hse06_gap_between_levels_at_gamma_ev that aren't known to be sound are left out. Values of youngs_modulus_gpa, bulk_modulus_gpa and shear_modulus_gpa that aren't known to be sound are left out."}, "run_times": ["melt and quench on a learned NEP in LAMMPS, and an anneal on PET-MAD-S 1.6, of which only 4 hot melts are used here, 6 runs (97 to 104 atoms): 802 to 1,197 s each on 4 vCPUs (AMD EPYC).", "r²SCAN+rVV10 dynamics in the DFT code, for one of a quench's four stages, 16 runs (97 to 104 atoms): 160 to 202 s each on one H100.", "r²SCAN+rVV10 relaxation, 4 runs (97 to 104 atoms): 118 to 466 s each on 8 vCPUs (AMD EPYC, Intel Xeon).", "r²SCAN optical spectrum and HSE06 levels in the DFT code, 4 runs (97 to 104 atoms): 131 to 295 s each on 16 vCPUs (AMD EPYC, Intel Xeon).", "r²SCAN+rVV10 elastic constants in the DFT code, with the ions' moves proposed by the learned potential PET-MAD-S 1.6, 4 runs (97 to 104 atoms): 211 to 283 s each on 16 vCPUs (AMD EPYC, Intel Xeon).", "r²SCAN response to a field in the DFT code, 3 runs (97 to 104 atoms): 24 to 29 s each on one H100.", "r²SCAN+rVV10 force constants in the DFT code, along moves proposed by the learned potential PET-MAD-S 1.6, 3 runs (97 to 104 atoms): 123 to 371 s each on 16 vCPUs (AMD EPYC, Intel Xeon)."]}